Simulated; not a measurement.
{"formula": "CrNiAl12", "space_group": "Amm2", "property": "magnetic ground state among collinear orders", "method": {"name": "r²SCAN", "program": "dft", "known_error": "On metals of V to Ni other than oxides and halides in our tests, it told rightly whether a magnet has a net moment or is an antiferromagnet in 82 of 96, made strong magnets' net moments 14% too large on average, and gave moments to 13 of 22 that have no magnetic order. Its competing phases and elements may have used any of our builds. Put on one zero, their energies agreed within 0.13 meV per atom in nine of ten, but about one magnetic run in fifty ended in another state."}, "notes": ["The moments are spins alone, and a site's is that within a sphere whose radius is about 0.4 of its atom's shortest bond.", "r²SCAN puts the magnetic metals Cr, Fe and Co too low in energy beside many of their compounds, so one that has been made can seem unstable, most of all where that element is among its competing phases.", "Plain r²SCAN's moments in the antiferromagnetic metals that we tested were about right where the measured ones are large, but 1 to 2 μB too high where those are about 2 μB or less. Plain r²SCAN also gives moments, small or large, to many metals that have no magnetic order."], "caution": "Some of these results are doubtful; see the notes after them.", "structure": {"cell": {"a": 8.699, "b": 7.457, "c": 6.53}, "sites": [["Cr", "2a", 0, 0, 0], ["Ni", "2b", 0.5, 0, 0.0673], ["Al", "4c", 0.1513, 0, 0.6802], ["Al", "4c", 0.3467, 0, 0.3856], ["Al", "4d", 0, 0.181, 0.3284], ["Al", "4e", 0.5, 0.1827, 0.7389], ["Al", "8f", 0.2526, 0.1781, 0.0285]], "relaxed_in": "r²SCAN", "starting_structure": "a calculated one, made by putting other elements into a structure from the Materials Project or the Crystallography Open Database and relaxing it with the learned potential PET-OMat"}, "values": {"magnetic_order": "antiferromagnetic", "kind_of_order_is_decided_in_this_method": true, "net_moment_μB_per_formula_unit": 0.0, "site_moments_μB": {"Cr": [0.9, -0.9]}, "list_of_orders": [{"order": "the ground state's order (spins opposed in all of the Cr–Cr pairs at 4.95 Å, none at 7.45 Å and all at 8.72 Å)", "energy_meV_per_magnetic_atom": -11.2}, {"order": "spins opposed in half of the Cr–Cr pairs at 4.95 Å, all at 7.45 Å and none at 8.72 Å", "energy_meV_per_magnetic_atom": -8.1}, {"order": "spins opposed in all of the Cr–Cr pairs at 4.95 Å, none at 7.45 Å and none at 8.72 Å", "energy_meV_per_magnetic_atom": -7.2}, {"order": "spins opposed in half of the Cr–Cr pairs at 4.95 Å, all at 7.45 Å and all at 8.72 Å", "energy_meV_per_magnetic_atom": -6.8}, {"order": "parallel spins (0.5 μB on Cr)", "energy_meV_per_magnetic_atom": 0}]}, "ground_state": {"method": "r²SCAN", "program": "dft", "energy_above_hull_meV_per_atom": 56}, "notes_on_the_results": {"notes": ["By their coarse meshes of k-points, the list's energies can be several meV off.", "Spins are opposed in all of the Cr–Cr pairs at 4.96 Å and in none at 6.53 Å. The spins form alternating (120) layers, 3.4 Å apart.", "This is the lowest state found from 12 collinear starts. The list's distances and energies, per Cr, are from rougher runs with fewer k-points, on the structure relaxed from parallel spins. With the two compared states relaxed and with the full k-points, this state lies 10.4 meV per Cr below parallel spins. The list leaves out further states, from −0.4 up."]}}